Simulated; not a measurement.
{"formula": "La2CoPtC", "space_group": "P4/mmm", "property": "magnetic ground state among collinear orders", "method": {"name": "r²SCAN", "program": "dft", "known_error": "On metals of V to Ni other than oxides and halides in our tests, it told rightly whether a magnet has a net moment or is an antiferromagnet in 82 of 96, made strong magnets' net moments 14% too large on average, and gave moments to 13 of 22 that have no magnetic order. Its competing phases and elements may have used any of our builds. Put on one zero, their energies agreed within 0.13 meV per atom in nine of ten, but about one magnetic run in fifty ended in another state."}, "notes": ["The moments are spins alone, and a site's is that within a sphere whose radius is about 0.4 of its atom's shortest bond.", "The values with spin–orbit coupling rest on a further run, with no atom moved and the spins started along c. All the others leave it out.", "r²SCAN puts the magnetic metals Cr, Fe and Co too low in energy beside many of their compounds, so one that has been made can seem unstable, most of all where that element is among its competing phases.", "Plain r²SCAN's moments in the antiferromagnetic metals that we tested were about right where the measured ones are large, but 1 to 2 μB too high where those are about 2 μB or less. Plain r²SCAN also gives moments, small or large, to many metals that have no magnetic order."], "caution": "Some of these results are doubtful; see the notes after them.", "structure": {"cell": {"a": 5.31, "c": 3.626}, "sites": [["La", "2e", 0, 0.5, 0.5], ["Co", "1a", 0, 0, 0], ["Pt", "1c", 0.5, 0.5, 0], ["C", "1b", 0, 0, 0.5]], "relaxed_in": "r²SCAN", "starting_structure": "a calculated one from the Alexandria database"}, "values": {"magnetic_order": "antiferromagnetic", "kind_of_order_is_decided_in_this_method": true, "net_moment_μB_per_formula_unit": 0.0, "site_moments_μB": {"Co": [1.15, -1.15]}, "with_spin_orbit": {"sizes_of_spin_moments_μB": {"Co": 1.15}}, "without_it_on_the_same_k_points": {"sizes_of_spin_moments_μB": {"Co": 1.15}}, "list_of_orders": [{"order": "spins opposed in all of the Co–Co pairs at 3.60 Å and none at 5.30 Å", "energy_meV_per_magnetic_atom": -66}, {"order": "the ground state's order (spins opposed in all of the Co–Co pairs at 3.60 Å and half at 5.30 Å)", "energy_meV_per_magnetic_atom": -65}, {"order": "spins opposed in all of the Co–Co pairs at 3.60 Å and 1/4 at 5.30 Å", "energy_meV_per_magnetic_atom": -63}, {"order": "spins opposed in all of the Co–Co pairs at 3.60 Å and all at 5.30 Å", "energy_meV_per_magnetic_atom": -54}, {"order": "no moments", "energy_meV_per_magnetic_atom": 0}]}, "ground_state": {"method": "r²SCAN", "program": "dft", "energy_above_hull_meV_per_atom": 87}, "notes_on_the_results": {"notes": ["By their coarse meshes of k-points, the list's energies can be several meV off.", "Spins are opposed in all of the Co–Co pairs at 3.63 Å. The spins form alternating (101) layers, 3.0 Å apart.", "This is the lowest state found from ten collinear starts. The list's distances and energies, per Co, are from rougher runs with fewer k-points, on the structure relaxed from parallel spins. With the two compared states relaxed and with the full k-points, this state lies 68 meV per Co below the state without moments. The order that is lowest in the list ends 2.2 meV per Co above this one."]}}